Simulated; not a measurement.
{"formula": "CaY2Te4", "space_group": "Imma", "property": "spin–orbit splittings at the band edges", "method": {"name": "r²SCAN with spin–orbit coupling", "program": "dft", "known_error": "In our tests on 11 semiconductors with no atom heavier than tellurium, r²SCAN's split-off energies were typically 5% under the measured ones (in Carrier and Wei, arXiv:cond-mat/0403409), while its gaps are usually too narrow, and its spin splittings have had only one test against measurement (Sakano et al., arXiv:1205.3005)."}, "notes": ["The bands, and so the gap, were made self-consistent with spin–orbit coupling, with no atom moved.", "The crystal has an inversion, which with time reversal keeps every level twofold, so no band's spins are split.", "The remaining notes are on the crystal's structure and ground state.", "Without spin–orbit coupling, a narrow gap in r²SCAN+rVV10 of a compound of Sb, Te, Hg or Tl can be too wide as well as too narrow.", "With spin–orbit coupling a gap in r²SCAN+rVV10 is usually too narrow, so it needn't be nearer the real one than the gap without."], "structure": {"cell": {"a": 8.799, "b": 8.852, "c": 12.258}, "sites": [["Ca", "4a", 0, 0, 0], ["Y", "4b", 0, 0, 0.5], ["Y", "4c", 0.25, 0.25, 0.25], ["Te", "8h", 0, 0.0053, 0.2528], ["Te", "8i", 0.2445, 0.25, 0.5039]], "relaxed_in": "r²SCAN+rVV10", "starting_structure": "a calculated one from the Alexandria database"}, "values": {"r²SCAN_gap_without_the_coupling_eV": 0.88, "r²SCAN_gap_with_the_coupling_eV": 0.61, "valence_top_at": "Γ", "conduction_bottom_at": "Γ", "valence_split_off_energy_eV": 0.88, "valence_spin_splitting_meV": 0, "valence_spin_splitting_coefficient_α_eV_Å": 0, "conduction_spin_splitting_meV": 0, "conduction_spin_splitting_coefficient_α_eV_Å": 0}, "ground_state": {"method": "r²SCAN+rVV10", "program": "dft", "energy_above_hull_meV_per_atom": 14, "magnetic_order": "none"}, "notes_on_the_results": {"notes": ["Without the coupling, the valence edge at Γ has three levels within 128 meV. With it, the second pair of levels there lies 81 meV lower than the first, and the third 927 meV lower. That fits one threefold level which the crystal field has split, with a split-off energy of 881 meV, though the levels' orbitals weren't examined.", "Without the coupling, the conduction edge at Γ has three levels within 242 meV. With it, the second pair of levels there lies 100 meV higher than the first, and the third 243 meV higher. The closest fit to one threefold level has a split-off energy of 12 meV. That doesn't count as a value, since unrelated levels can fit so small an energy by chance."]}, "run_times": {"this_property": ["r²SCAN single point, 2 runs (14 atoms): 11 s (3×3×3 k-mesh) and 22 s (72 k-points) on 4 vCPUs (AMD EPYC).", "r²SCAN single point with band energies (14 atoms, 48 k-points, bands at 51 k-points): 15 s on 16 vCPUs (AMD EPYC).", "r²SCAN single point with band energies (14 atoms, 48 k-points, bands at 4 k-points): 19 s on 4 vCPUs (AMD EPYC).", "r²SCAN+SOC single point with band energies (14 atoms, 3×3×3 k-mesh, with a search for the band edges over many further k-points): 23 s on 16 vCPUs (AMD EPYC).", "Together these used 14 vCPU-minutes."]}}